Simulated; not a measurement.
{"formula": "LaRuIn", "space_group": "C2/m", "property": "relaxed structure and formation energy", "method": {"name": "r²SCAN", "program": "dft", "known_error": "On alloys and other crystals with few anions or none in our tests, it missed measured formation enthalpies by 0.05 eV per atom and volumes by 1.5% on average. Its competing phases and elements may have used any of our builds. Put on one zero, their energies agreed within 0.13 meV per atom in nine of ten, but about one magnetic run in fifty ended in another state."}, "notes": ["A learned potential took the relaxation's first steps, and DFT finished it. No distortion of lower symmetry was looked for, except any that an order of spins or orbitals brings, so the crystal may be unstable against one.", "The hull is built from a list of measured and predicted phases of these elements, in the same method. Most of those were relaxed by a learned potential and then loosely by DFT, which in a few left the potential's cell as it was.", "In our tests the cohesive energies of 22 transition metals missed by 0.4 eV per atom on average, and a compound carries its elements' errors in proportion.", "The states at the Fermi level are averaged over about 0.1 eV.", "The formation energy is relative to double hcp La, hcp Ru and tetragonal In.", "Our list of phases has no other structure of this formula, so none was compared."], "structure": {"cell": {"a": 10.46, "b": 4.597, "c": 7.322, "beta": 126.15}, "sites": [["La", "4i", 0.0809, 0, 0.326], ["Ru", "4i", 0.3631, 0, 0.3435], ["In", "4i", 0.3108, 0, 0.916]], "relaxed_in": "r²SCAN", "before_relaxation": {"source": "a calculated one from the Alexandria database", "space_group": "C2/m", "cell": {"a": 10.525, "b": 4.574, "c": 7.369, "beta": 125.96}, "sites": [["La", "4i", 0.0789, 0, 0.3273], ["Ru", "4i", 0.3619, 0, 0.3409], ["In", "4i", 0.3141, 0, 0.9163]]}}, "values": {"formation_energy_eV_per_atom": -0.415, "energy_above_hull_meV_per_atom": 71, "cohesive_energy_eV_per_atom": 4.62, "band_gap_eV": 0.0, "states_at_fermi_level_per_eV_per_atom": 0.54, "unenhanced_sommerfeld_coefficient_mJ_per_K2_per_mol_of_atoms": 1.26, "density_g_per_cm3": 8.29, "volume_Å3_per_atom": 23.69, "magnetic_order": "none", "dimensions_of_bonding": 3, "is_polar": false, "nearest_neighbours_Å": {"Ru–Ru": 2.39, "Ru–In": 2.84, "La–Ru": 2.88}, "neighbours": {"La": "5 Ru (1 at 2.88, 2 at 3.13 and 2 at 3.29 Å), 6 In at 3.37 to 3.50 Å and 4 La (2 at 3.70, 1 at 3.80 and 1 at 4.02 Å)", "Ru": "1 Ru at 2.39 Å, 3 In (1 at 2.84 and 2 at 2.85 Å) and 5 La (1 at 2.88, 2 at 3.13 and 2 at 3.29 Å)", "In": "3 Ru (1 at 2.84 and 2 at 2.85 Å), 3 In (2 at 3.20 and 1 at 3.38 Å) and 6 La at 3.37 to 3.50 Å [distorted cuboctahedron]"}, "lowest_mixture_of_other_formulas": [{"formula": "La3Ru2In3", "space_group": "C2/m", "share_of_atoms": 0.889, "formation_energy_eV_per_atom": -0.547, "structure_is_by_analogy": true}, {"formula": "Ru", "share_of_atoms": 0.111}], "energy_above_that_mixture_meV_per_atom": 71}, "notes_on_the_results": {"notes": ["No lower state came from starting with parallel or opposed spins."]}, "run_times": {"relaxation_and_ground_state": ["The learned potential PET-MAD, first guess at the structure, which DFT may not use (6 atoms): 15 s on 4 vCPUs (AMD EPYC).", "r²SCAN single point, 8 runs (6 atoms): from 9 s (240 k-points, light settings) to 47 s (240 k-points, spin-polarised, light settings) on 4 vCPUs (Intel Xeon), summing to 3.2 min.", "r²SCAN single point, 4 runs (12 atoms, 120 k-points, spin-polarised, light settings): 8 to 17 s each on 16 vCPUs (Intel Xeon), summing to 47 s.", "r²SCAN relaxation (6 atoms, 288 k-points, 11 steps): 28 s on 16 vCPUs (Intel Xeon).", "r²SCAN single point with band energies (6 atoms, 360 k-points, bands at 404 k-points): 12 s on 16 vCPUs (Intel Xeon).", "Together these used 37 vCPU-minutes."]}}